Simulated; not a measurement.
{"series": "Binding of C₆H₄O₂²⁻, to give Bi(III) with n × catecholate, at a net charge of +3 − 2n", "what_changes": "the number of ligands, n", "about": "These values are gathered from the members' own records, and the series may have further members that aren't given here. A pair of members is compared in the methods that have both. The methods disagree on it if two put it in opposite orders, each by more than any stated margin, and it's otherwise too close to tell if one is within that margin. Signs are counted likewise. A percentage is null where the mean size is within the margin. Agreement between methods doesn't show that they're right.", "quantities": [{"quantity": "log₁₀ K of binding, with 12 outer waters", "methods_and_checks": ["Single points in def2-TZVPD and SMD water, with any CCSD(T) in a local approximation (DLPNO) and near its basis limit, on B3LYP-D4's structures and vibrations of the lowest forms that a learned potential proposed, at 25 °C. Any CCSD(T) has ωB97M-V's outer waters. All methods share their arrangements, which scatter by about 6 kJ/mol a solute, so small differences between members may be chance. Against 553 binding constants that were measured, or follow from measured constants, ωB97M-V's values with 12 outer waters were 2.5 powers of ten off on average (50% of their mean size), with a mean error of +1.8. The other methods' average misses were: PBE0-D3(BJ) 3.3, r²SCAN-D4 2.9, CCSD(T) 2.5 (on 131). Between like-charged cases that differ only in the ion or the ligand, the 2741 changes were off by 67% of their measured mean size, and 92% of the 1754 of a power of ten or more had the right sign. Within one oxidation state, the 2708 changes were off by 67% of their measured mean size, and 92% of the 1736 of a power of ten or more had the right sign. The check of ωB97M-V, whose marks were 2 powers of ten, 50% and 85%, was missed."], "members": [{"member": "n = 1", "note": "[Bi(H₂O)₈]³⁺ + C₆H₄O₂²⁻ ⇌ [Bi(C₆H₄O₂)(H₂O)₃]⁺ + 5 H₂O.", "ωB97M-V": 22.4, "PBE0-D3(BJ)": 24.3, "r²SCAN-D4": 20.3, "CCSD(T)": 27.2}, {"member": "n = 2", "note": "[Bi(C₆H₄O₂)(H₂O)₃]⁺ + C₆H₄O₂²⁻ ⇌ [Bi(C₆H₄O₂)₂(H₂O)]⁻ + 2 H₂O.", "ωB97M-V": 15.8, "PBE0-D3(BJ)": 14.6, "r²SCAN-D4": 13.1}], "agreement": {"margin": 0.5, "all methods": {"on_each_member's_sign": {"agree": 2, "disagree": 0}, "on_each_pair's_order": {"agree": 1, "disagree": 0}}, "PBE0-D3(BJ) against ωB97M-V": {"on_each_member's_sign": {"agree": 2, "disagree": 0}, "on_each_pair's_order": {"agree": 1, "disagree": 0}, "mean_difference": 0.35, "mean_absolute_difference_as_percent_of_the_mean_size": 8.1, "mean_absolute_difference_in_changes_between_members_as_percent_of_their_mean_size": 47.0}, "r²SCAN-D4 against ωB97M-V": {"on_each_member's_sign": {"agree": 2, "disagree": 0}, "on_each_pair's_order": {"agree": 1, "disagree": 0}, "mean_difference": -2.4, "mean_absolute_difference_as_percent_of_the_mean_size": 12.6, "mean_absolute_difference_in_changes_between_members_as_percent_of_their_mean_size": 9.1}}}, {"quantity": "log₁₀ K of binding, with no outer waters", "methods_and_checks": ["Single points in def2-TZVPD and SMD water, with any CCSD(T) in a local approximation (DLPNO) and near its basis limit, on B3LYP-D4's structures and vibrations of the lowest forms that a learned potential proposed, at 25 °C. Each species' form was chosen by ωB97M-V, allowing for outer waters, and so needn't be its lowest without them, or in another method. Against 553 binding constants that were measured, or follow from measured constants, ωB97M-V's values with no outer waters were 9.3 powers of ten off on average (185% of their mean size), with a mean error of +9.3. The other methods' average misses were: PBE0-D3(BJ) 10.0, r²SCAN-D4 10.1, LC-ωPBE-D3(BJ) 10.4, CCSD(T) 9.1 (on 188). Between like-charged cases that differ only in the ion or the ligand, the 2741 changes were off by 121% of their measured mean size, and 93% of the 1754 of a power of ten or more had the right sign. Within one oxidation state, the 2708 changes were off by 120% of their measured mean size, and 93% of the 1736 of a power of ten or more had the right sign. The check of ωB97M-V, whose marks were 2 powers of ten, 50% and 85%, was missed."], "members": [{"member": "n = 1", "note": "[Bi(H₂O)₈]³⁺ + C₆H₄O₂²⁻ ⇌ [Bi(C₆H₄O₂)(H₂O)₃]⁺ + 5 H₂O.", "ωB97M-V": 43.4, "PBE0-D3(BJ)": 43.2, "r²SCAN-D4": 40.8, "LC-ωPBE-D3(BJ)": 45.8, "CCSD(T)": 48.2}, {"member": "n = 2", "note": "[Bi(C₆H₄O₂)(H₂O)₃]⁺ + C₆H₄O₂²⁻ ⇌ [Bi(C₆H₄O₂)₂]⁻ + 3 H₂O.", "ωB97M-V": 31.5, "PBE0-D3(BJ)": 31.5, "r²SCAN-D4": 31.2, "LC-ωPBE-D3(BJ)": 32.5}], "agreement": {"margin": 0.5, "all methods": {"on_each_member's_sign": {"agree": 2, "disagree": 0}, "on_each_pair's_order": {"agree": 1, "disagree": 0}}, "PBE0-D3(BJ) against ωB97M-V": {"on_each_member's_sign": {"agree": 2, "disagree": 0}, "on_each_pair's_order": {"agree": 1, "disagree": 0}, "mean_difference": -0.1, "mean_absolute_difference_as_percent_of_the_mean_size": 0.3, "mean_absolute_difference_in_changes_between_members_as_percent_of_their_mean_size": 1.7}, "r²SCAN-D4 against ωB97M-V": {"on_each_member's_sign": {"agree": 2, "disagree": 0}, "on_each_pair's_order": {"agree": 1, "disagree": 0}, "mean_difference": -1.45, "mean_absolute_difference_as_percent_of_the_mean_size": 3.9, "mean_absolute_difference_in_changes_between_members_as_percent_of_their_mean_size": 19.3}, "LC-ωPBE-D3(BJ) against ωB97M-V": {"on_each_member's_sign": {"agree": 2, "disagree": 0}, "on_each_pair's_order": {"agree": 1, "disagree": 0}, "mean_difference": 1.7, "mean_absolute_difference_as_percent_of_the_mean_size": 4.5, "mean_absolute_difference_in_changes_between_members_as_percent_of_their_mean_size": 11.8}}}, {"quantity": "the product's shortest bond from the centre to that ligand, in Å", "methods_and_checks": ["B3LYP-D4 in C-PCM water, with no outer waters. Each species' form was chosen by ωB97M-V, allowing for outer waters, and so needn't be its lowest without them, or in another method."], "members": [{"member": "n = 1", "note": "In [Bi(C₆H₄O₂)(H₂O)₃]⁺.", "B3LYP-D4": 2.153}, {"member": "n = 2", "note": "In [Bi(C₆H₄O₂)₂]⁻.", "B3LYP-D4": 2.199}]}]}